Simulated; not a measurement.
{"formula": "Ag2Br2F", "space_group": "Pnma", "property": "band gap", "method": {"name": "HSE06, without phonons or spin–orbit coupling", "program": "dft", "known_error": "In our tests HSE06 closed several narrow gaps, of up to 0.3 eV, and an optical one of 0.75 eV. A zero can also be false where the real crystal has a lower symmetry."}, "notes": ["The calculation keeps the crystal's symmetry, so it could miss a gap that needs orbitals or charges to order, or atoms to pair."], "caution": "The crystal's structure or ground state is in some doubt; see the notes after the results.", "structure": {"cell": {"a": 7.202, "b": 5.991, "c": 10.367}, "sites": [["Ag", "4c", 0.0434, 0.25, 0.2296], ["Ag", "4c", 0.1434, 0.25, 0.5755], ["Br", "4c", 0.321, 0.25, 0.0574], ["Br", "4c", 0.459, 0.25, 0.7073], ["F", "4c", 0.2771, 0.25, 0.3884]], "relaxed_in": "r²SCAN", "starting_structure": "a calculated one from the Alexandria database"}, "values": {"band_gap_eV": 0.0}, "ground_state": {"method": "r²SCAN", "program": "dft", "energy_above_hull_meV_per_atom": 22, "band_gap_eV": 0.0, "magnetic_order": "none"}, "notes_on_the_results": {"notes": ["The remaining notes are on the crystal's structure and ground state.", "By the formula's charges, there are holes on its Ag or its anions, which r²SCAN may spread too far. So the real crystal may have moments or a gap, as most other salts with such holes do in our calculations."]}, "run_times": {"this_property": ["HSE06 single point with band energies (20 atoms, 54 k-points, bands at 9 k-points): 57 s on 32 vCPUs (Intel Xeon).", "HSE06 single point (20 atoms, 54 k-points): 31 s on 32 vCPUs (Intel Xeon).", "Together these used 47 vCPU-minutes."]}}